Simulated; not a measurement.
{"formula": "Y4Co3Cu", "space_group": "Pmm2", "property": "orbital make-up of the electronic states", "method": {"name": "r²SCAN, with Löwdin's projections of the states", "program": "our DFT code", "known_error": "In our tests on 61 crystals, our DFT code and VASP agreed within 0.05 eV on a centre and 1 point on a share nine times in ten, but another choice of orbitals often changes a share by 10 to 60% of itself, and typically moves a centre by 0.1 eV, or by 0.3 for an early metal's d and 0.7 for a metal's p."}, "notes": ["Our DFT code projects the states on free atoms' orbitals, made orthogonal by Löwdin's method, and our own script averages over energy, so counts and shares are approximate.", "A shell's centre is the mean energy of the middle 80% of its filled states, over all its element's atoms, and its marks are the means around their 10% and 90% points. Its count includes its share of the bonds, so a formally empty shell has one too.", "Energies are from the Fermi level, and states are counted down to −12 eV, or −17 for Y 4d. A shell may have gaps between its marks, so its centre is a mean and needn't be a level. Weight in a distant band can pull a mark far out, and the centre too.", "Densities of states are of both spins, and are converged to about 5%, except beside narrow peaks and in dips. Those at the Fermi level are averaged over about 0.1 eV, so beside a steep edge they take in its tail.", "The rest of the states lies in shells that aren't named, such as most elements' outer s, or in no orbital, as between the atoms. Most metals' empty p shells aren't projected on, so their neighbours' counts and shares take in part of that weight.", "The d shell of Y is wide enough to take in part of the neighbours' states, so its weight in the filled states and at the Fermi level can be too high.", "The remaining notes are on the crystal's structure and ground state.", "r²SCAN puts the magnetic metals Cr, Fe and Co too low in energy beside many of their compounds, so one that has been made can seem unstable, most of all where that element is among its competing phases.", "r²SCAN can give a metal moments that are too large, or that the real one lacks, and can choose the wrong order."], "caution": "The crystal's structure or ground state is in some doubt; see the notes after the results.", "values": {"filled_shells": {"Y 4d": {"electrons_per_atom": 2.1, "centre_eV": -1.8, "lower_mark_eV": -3.8, "upper_mark_eV": -0.3}, "Co 3d": {"electrons_per_atom": 7.9, "centre_eV": -2.03, "lower_mark_eV": -3.5, "upper_mark_eV": -0.7}, "Cu 3d": {"electrons_per_atom": 9.7, "centre_eV": -3.54, "lower_mark_eV": -3.9, "upper_mark_eV": -2.6}}, "states_at_the_fermi_level_per_eV_per_atom": 0.56, "mean_states_per_eV_per_atom_in_ranges_from_the_fermi_level": {"−1.5 to 0 eV": 1.09, "−0.3 to 0 eV": 0.66, "0 to 0.3 eV": 0.68, "0 to 1.5 eV": 1.12}, "shares_at_the_fermi_level_percent": {"Y 4d": 52, "Co 3d": 26, "Cu 3d": 2, "the rest": 20}, "states_at_the_fermi_level_per_eV_per_atom_of_its_element": {"Y 4d": 0.58, "Co 3d": 0.39, "Cu 3d": 0.088}}, "structure": {"cell": {"a": 3.92, "b": 4.054, "c": 10.605}, "sites": [["Y", "1a", 0, 0, 0], ["Y", "1b", 0, 0.5, 0.4975], ["Y", "1c", 0.5, 0, 0.2858], ["Y", "1d", 0.5, 0.5, 0.7797], ["Co", "1a", 0, 0, 0.6945], ["Co", "1b", 0, 0.5, 0.208], ["Co", "1c", 0.5, 0, 0.59], ["Cu", "1d", 0.5, 0.5, 0.0742]], "relaxed_in": "r²SCAN", "starting_structure": "a calculated one from the Alexandria database"}, "ground_state": {"method": "r²SCAN", "program": "our DFT code", "energy_above_hull_meV_per_atom": 54, "magnetic_order": "antiferromagnetic"}, "notes_on_the_results": {"notes": ["Within 1.5 eV of the Fermi level the density of states, per eV and atom and averaged over about 0.1 eV, is highest (1.59) at +0.75 eV. Within 1.5 eV of the Fermi level it is lowest (0.54) at +0.05 eV.", "The remaining notes are on the crystal's structure and ground state.", "In its magnetic order, a distortion shifts atoms by up to 0.03 Å, which is averaged out in the structure that is given."]}, "run_times": {"this_property": ["Our DFT code, r²SCAN single point with density of states (16 atoms, 180 k-points, 952-point k-mesh for the density of states, spin-polarised): 3.1 min on 16 vCPUs (AMD EPYC)."]}}